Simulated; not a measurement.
{"property": "capture of carriers at a defect's level", "host": "rutile TiO₂", "formula": "TiO2", "space_group": "P4_2/mnm", "defect": "Au on a site of Ti", "symbol": "Au_Ti", "level": "(-2/-3)", "series": ["Capture at the levels of Au_Ti in rutile TiO₂", "Capture at the (-2/-3) level of Au_Ti in rutile TiO₂, alone and with a neighbouring defect", "Capture at the (-2/-3) level of defects on a site of Ti in rutile TiO₂", "Capture at the (-2/-3) level of Au on a cation's site, in several hosts"], "method": "Every value is calculated by DFT, and not measured, in our plane-wave PAW DFT code. Each is under its method's name: the screened hybrid HSE06; DD-r²SCAN, which is r²SCAN with a share of 1/ε∞ = 0.143 of unscreened exact exchange; the middle-range hybrid HISS; or plain r²SCAN, whose gap is too narrow. The cell has 144 sites, on r²SCAN's lattice, with one mean-value k-point and smooth cutoffs centred on 510 eV (HSE06 and HISS) and 540 eV (DD-r²SCAN and r²SCAN). Each charge's start came from a search of many sites, shapes and spins in r²SCAN and HSE06. HSE06 relaxed those starts. To find two states that a downhill path joins, one charge's structure is then given the other charge and relaxed. Each method relaxed both states at those spins, and followed each along the line through the minima, with closed shells kept unpolarised. Lower electronic states were searched for at both minima's structures, and not at the other points. The points take a looser SCF tolerance than the default, which moved a test's energy by under 0.2 meV. Where the carrier leaves its orbital on the defect, the difference of the two curves is extended as a straight line. Levels have Kumagai and Oba's correction (Phys. Rev. B 89, 195205), and count from that method's own band edges. The ions beyond the cell are added, as a second vibration that a point charge displaces, to the relaxation energies, Huang–Rhys factors, light, barriers and cross-sections. Cross-sections follow Alkauskas, Yan and Van de Walle (Phys. Rev. B 90, 075202), on each method's anharmonic curves. All take HSE06's electron–phonon coupling with the bands within 26 meV of the edge, uncorrected for the cell's charge, and a point charge's Sommerfeld factor at HSE06's harmonic mean mass. That analysis is by our own code. There is no spin–orbit coupling, dispersion term, vibrational entropy or narrowing of the gap by vibrations.", "lab_check": {"result": "This kind missed most of the marks that were set before it was compared with measurements. Only its levels passed. The figures are HSE06's, mostly for Si, Ge and GaN, and no gate oxide or silicon nitride was checked.", "levels": "Passed in HSE06 and DD-r²SCAN, and missed in the other two. 55 of 57 were found, and missed by 0.13 eV on average (10% of the gap), and by up to 0.67. DD-r²SCAN's missed by 0.13, HISS's by 0.18 and r²SCAN's by 0.28. Differences within a host missed by 0.14 eV, which is 90% of their mean size, though those over 0.2 eV had the right sign in 93% of pairs. The only three in oxides (Ga₂O₃ and ZnO) were all about 0.4 eV too shallow (34 to 71% of their depth). HSE06's gaps of GaN and AlN are 8% too narrow, and the other hybrids' 5 to 16% too wide. Oxides' gaps may be further off.", "relaxation_energies": "Missed. 20 were too large by 0.17 eV on average (53% of the measured mean), as an offset and not a factor, and the other hybrids' were larger still. In GaN about 0.07 eV of that comes from how the measured ones are defined. Changes within a host were good to 28%, and those over 0.1 eV had the right sign in 96% of pairs. Ten phonon energies were 37% too low, largely as they leave out the ions beyond the cell.", "light": "Missed. All 16 energies were too low, by 0.45 eV on average (17%; DD-r²SCAN's missed by 12% and HISS's by 11%) and by up to 1.3 in ZnO, though changes over 0.2 eV within a host all had the right sign. Ten widths in GaN were within 11% on average, but their order was unreliable.", "cross_sections": "Missed badly. 30 of 44 got a value. The 16 that release under three times their relaxation energy were off by a median factor of 10, and by up to 10⁵. The other 14 were off by a median factor of about 6,000, and by up to 10¹⁰ or more, nearly all too low, as were all 7 at attractive centres.", "barriers": "Missed. The cross-sections' own had a value for only 11, which missed by 0.02 eV on average, or as much as their size. Of the 16 classical barriers on the curves, 8 were under 0.1 eV, and the rest were 0.12 to 2.3 eV. So a high barrier or a small cross-section here doesn't show that the real capture is slow."}, "known_error": "A random sample, of 69 levels of 25 defects, was repeated in HSE06 in a cell about twice as large, at one k-point. In gaps over 2 eV the levels moved by 0.3% of the gap on average, the relaxation energies by 1.5% of their mean and the barriers by 5% of theirs. In narrower gaps those were 1.3%, 7% and 27%, the last mostly in a few cases. Cross-sections typically moved under twofold, but at worst by over 10⁵ (in Ge). By the later, fuller set of those repeats, about one in nine distances between the minima, and one in seven Huang–Rhys factors, moved by 10% or more. Searching 26 crossings in all coordinates changed their barriers by about 20% of their mean, and lowered 5 by over 0.1 eV. In a small cell, VASP's HSE06 repeated 172 sums of the two relaxation energies to 0.3% of their mean in the wider gaps, and to 0.5% in the narrower. In one more it ended in another electronic state, and was 55% higher. A barrier that rests on an extended curve is rough. Searching 47 defects again, with three times the random moves, found a state that was over 0.1 eV lower at 5 of their 154 stable charges (3%), all in oxides.", "definitions": "Q is the mass-weighted distance along the straight line from the higher charge's minimum (x = 0) to the lower's (x = 1). A charge's relaxation energy is its energy at the other's structure above its own minimum. Its phonon energy is from the cell's curvature along Q about that minimum, and its Huang–Rhys factor counts the phonons in its relaxation. A barrier on the curves is the least classical energy at which the two states meet, with the carrier at its band's edge. Tunnelling or a crossing off the line can make a real activation energy far lower, and a repulsive centre's field adds to it. Marcus's is (released − λ)²/4λ, for the mean relaxation energy λ, where the two are within twofold. A capture is inverted if it releases more than the final charge's relaxation energy. Light's energies are vertical ones, between the level and that band's edge. They're given where they lie in the gap and both charges keep the carrier on the defect, and don't show that it glows. A width is at half height, for a Gaussian. It takes one vibration along the line for all those in the cell, and so is narrower than they would give wherever soft and stiff ones both take part. A cross-section is for direct capture by many phonons alone, into one final structure, and is the coefficient over √(3kT/m), with the density-of-states mass. It leaves out capture through excited or hydrogen-like states, other vibrations, Auger capture and light, so a real one can be far larger. The carrier is taken to be in its band, though many oxides trap holes by themselves. A host's atom between the sites, with an empty site beside it, has sometimes just swung aside by about 1 Å, with its bonds whole. A small v is a vacancy.", "notes_with_values_in_HSE06_unless_they_name_another_method": ["This host has a very soft polar vibration, so its values depend more than most on the cell and the lattice.", "In this host HSE06 traps a hole with no defect, about 0.23 eV from its band's edge, and an electron about 0.21 eV from its own. So a defect binds one only by as much as its level is deeper than that.", "Some of these results are doubtful; see the notes after them."], "band_gap_eV": {"HSE06": 3.42, "DD-r²SCAN": 3.47, "HISS": 4.16, "r²SCAN": 2.22}, "level_above_valence_band_eV": {"HSE06": 2.52, "DD-r²SCAN": 2.56, "HISS": 3.27, "r²SCAN": 1.69}, "distance_between_the_minima_u½Å": {"HSE06": 2.06, "DD-r²SCAN": 1.92, "HISS": 1.89, "r²SCAN": 1.81}, "longest_move_of_an_atom_Å": {"HSE06": 0.2, "DD-r²SCAN": 0.19, "HISS": 0.21, "r²SCAN": 0.18}, "part_of_each_relaxation_energy_from_ions_beyond_the_cell_eV": 0.26, "states": [{"charge": -2, "net_spin_μB": 1, "structure_in_HSE06": "One Au lies on a 6-fold site of Ti, with 6 O at 2.09 to 2.40 Å.", "relaxation_energy_eV": {"HSE06": 0.75, "DD-r²SCAN": 0.71, "HISS": 0.86, "r²SCAN": 0.6}, "phonon_energy_meV": {"HSE06": 36, "DD-r²SCAN": 37, "HISS": 43, "r²SCAN": 34}, "Huang_Rhys_factor": {"HSE06": 17.0, "DD-r²SCAN": 15.0, "HISS": 17.0, "r²SCAN": 13.0}}, {"charge": -3, "net_spin_μB": 0, "structure_in_HSE06": "One Au lies on a 6-fold site of Ti, with 6 O at 2.14 to 2.34 Å.", "relaxation_energy_eV": {"HSE06": 0.69, "DD-r²SCAN": 0.64, "HISS": 0.8, "r²SCAN": 0.52}, "phonon_energy_meV": {"HSE06": 30, "DD-r²SCAN": 30, "HISS": 37, "r²SCAN": 27}, "Huang_Rhys_factor": {"HSE06": 17.0, "DD-r²SCAN": 15.0, "HISS": 17.0, "r²SCAN": 12.0}}], "electron_capture": {"reaction": "Au_Ti(-2) + e⁻ → Au_Ti(-3)", "centre": "repulsive", "energy_released_eV": {"HSE06": 0.9, "DD-r²SCAN": 0.91, "HISS": 0.88, "r²SCAN": 0.52}, "barrier_on_the_curves_eV": {"HSE06": 0.02, "DD-r²SCAN": 0.04, "HISS": 0.0, "r²SCAN": 0.0}, "Marcus's_barrier_eV": {"HSE06": 0.01, "DD-r²SCAN": 0.02, "HISS": 0.0, "r²SCAN": 0.0}, "emitted_light_eV": {"HSE06": 0.21, "DD-r²SCAN": 0.28, "HISS": 0.08}, "absorbed_light_that_frees_the_carrier_eV": {"HSE06": 1.66, "DD-r²SCAN": 1.62, "HISS": 1.74, "r²SCAN": 1.12}, "direct_multiphonon_cross_section_at_300_K_cm²": {"HSE06": 9.9e-16, "DD-r²SCAN": 5.9e-16, "HISS": 1.2e-15, "r²SCAN": 1.4e-15}, "its_range_among_the_hybrids_in_decades": 0.3, "in_HSE06": {"coupling_eV_per_u½Å": 0.014, "coupling_taken_at": "Au_Ti(-3)", "Sommerfeld_factor_at_300_K": 0.77, "coefficient_at_300_K_cm³_per_s": 1.2e-08, "cross_section_cm²": {"150 K": 1.2e-15, "450 K": 8.9e-16}, "its_activation_energy_near_300_K_eV": -0.01}}, "hole_capture": {"reaction": "Au_Ti(-3) + h⁺ → Au_Ti(-2)", "centre": "attractive", "energy_released_eV": {"HSE06": 2.52, "DD-r²SCAN": 2.56, "HISS": 3.27, "r²SCAN": 1.69}, "barrier_rests_on_an_extended_curve_in": "HSE06 and HISS", "barrier_on_the_curves_eV": {"DD-r²SCAN": "not found, as too few points count", "HISS": "over 2.5", "r²SCAN": "not found, as the level stops moving"}, "Marcus's_barrier_eV": {"HSE06": 1.11, "DD-r²SCAN": 1.32, "HISS": 1.8, "r²SCAN": 0.58}, "emitted_light_eV": {"HSE06": 1.76, "DD-r²SCAN": 1.85, "HISS": 2.41, "r²SCAN": 1.09}, "its_width_at_0_K_eV": {"HSE06": 0.42, "DD-r²SCAN": 0.42, "HISS": 0.46}, "absorbed_light_that_frees_the_carrier_eV": {"HSE06": 3.21, "DD-r²SCAN": 3.2, "HISS": 4.07, "r²SCAN": 2.21}, "doubts_on_the_cross_section": "In HSE06 the capture releases over three times its relaxation energy, where one vibration gives far too little, and other routes usually take over. The coupling along the line is very weak, as it is where symmetry forbids it, so other vibrations, or a band just past the edge, may carry the capture. An attractive centre often captures much faster through its hydrogen-like states.", "direct_multiphonon_cross_section_at_300_K_cm²": {"HSE06": "under 1e-24", "HISS": "under 1e-24"}, "in_HSE06": {"coupling_eV_per_u½Å": 0.0002, "coupling_taken_at": "Au_Ti(-2)", "Sommerfeld_factor_at_300_K": 1.9}}, "agreement_between_methods": {"the_level_lies": {"in the gap's upper half": "HSE06, DD-r²SCAN, HISS and r²SCAN"}, "the_lower_barrier_on_the_curves_is": {"the electron's": "HSE06 and HISS"}, "the_electron's_capture_is": {"inverted": "HSE06, DD-r²SCAN, HISS and r²SCAN"}, "the_hole's_capture_is": {"inverted": "HSE06, DD-r²SCAN, HISS and r²SCAN"}, "range_of_λ_among_the_hybrids_as_percent_of_its_mean": 21}, "atoms_in_HSE06": {"orbital_that_takes_the_carrier": "By Löwdin's projections at x = 0.5 and one k-point, which can make like atoms differ, it has 47% on Au1 (mostly d), 6% on O3 (mostly p) and 6% on O4 (mostly p), and 3% on the half of the atoms that is furthest from the defect.", "bonds_and_near_distances_that_change_most_Å_from_-2_to_-3": ["O4–Au1 2.127 → 2.336", "O3–Au1 2.126 → 2.320", "O6–Au1 2.396 → 2.320", "Ti2–O3 1.922 → 1.849", "Ti1–O4 1.908 → 1.839", "Ti3–O4 1.870 → 1.807"], "columns": "atom | place at x = 0, in Å from the defect's middle | move to x = 1, in Å | moments at x = 0 and 1, in μB | Bader charges likewise", "nearest_atoms": ["Au1 | 0.00 0.00 0.00 | 0.01 -0.01 0.00 | 0.53 0.00 | 1.11 0.78", "O1 | -1.48 -1.48 0.00 | -0.03 -0.03 0.00 | 0.06 0.00 | -1.12 -1.11", "O2 | 1.48 1.48 0.00 | 0.03 0.04 0.00 | 0.06 0.00 | -1.12 -1.11", "O3 | 0.94 -0.94 -1.66 | 0.09 -0.09 -0.16 | 0.09 0.00 | -1.13 -1.12", "O4 | -0.94 0.94 1.66 | -0.09 0.09 0.15 | 0.09 0.00 | -1.13 -1.12", "O5 | -1.06 1.06 -1.86 | 0.03 -0.03 0.05 | 0.00 0.00 | -1.11 -1.12", "O6 | 1.06 -1.06 1.87 | -0.03 0.03 -0.05 | 0.00 0.00 | -1.12 -1.12", "Ti1 | 0.03 -0.04 2.96 | -0.05 0.04 -0.02 | 0.01 0.00 | 2.44 2.43", "Ti2 | -0.05 0.06 -2.97 | 0.05 -0.04 0.02 | 0.01 0.00 | 2.43 2.43", "Ti3 | -2.26 2.26 1.45 | -0.03 0.03 0.01 | 0.02 0.00 | 2.44 2.42", "Ti4 | 2.27 2.31 -1.47 | 0.02 0.00 0.02 | 0.03 0.00 | 2.44 2.41", "Ti5 | -2.29 -2.30 1.47 | -0.02 0.01 -0.02 | 0.03 0.00 | 2.44 2.42", "Ti6 | 2.31 2.32 1.47 | -0.01 0.00 -0.02 | 0.02 0.00 | 2.44 2.42", "O7 | -3.22 1.41 2.98 | -0.06 0.04 0.03 | 0.00 0.00 | -1.24 -1.23"]}, "curves_in_HSE06": {"columns": "x | Q in u½Å | the cell's energy in eV above its own minimum, of Au_Ti(-2) | of Au_Ti(-3). Brackets mark a point that the curve leaves out, as one charge's electrons are changing their state there or before it, and a dash one that wasn't obtained.", "points": ["-1.78 | -3.67 | 2.681 | –", "-1.35 | -2.80 | 1.430 | (2.366)", "-0.92 | -1.89 | 0.618 | (1.534)", "-0.48 | -0.98 | 0.158 | 0.924", "0.00 | 0.00 | 0.000 | 0.437", "0.25 | 0.52 | 0.040 | 0.250", "0.50 | 1.03 | 0.151 | 0.113", "0.75 | 1.55 | 0.316 | 0.029", "1.00 | 2.06 | 0.498 | 0.000", "1.55 | 3.21 | 0.910 | 0.144", "2.13 | 4.40 | (1.586) | 0.597", "2.74 | 5.65 | – | 1.390", "3.39 | 7.00 | – | 2.589"]}, "host_crystal": {"primitive_cell_Å": ["0.0000 0.0000 2.9532", "4.5962 0.0000 0.0000", "0.0000 4.5962 0.0000"], "supercell_matrix": [[3, 0, 2], [-3, 2, 0], [-3, 0, 2]], "nearest_image_Å": 12.8, "means_over_directions_in_r²SCAN": {"optical_permittivity": 7.0, "static_permittivity": 562.0, "mean_longitudinal_optical_phonon_meV": 95}, "masses_of_one_band_and_valley_in_HSE06": {"electron": {"density_of_states": 0.89, "harmonic_mean": 0.84}, "hole": {"density_of_states": 2.6, "harmonic_mean": 2.6}}}, "notes_on_the_results": {"notes_with_values_in_HSE06_unless_they_name_another_method": ["This Au_Ti(-2) lies 0.05 eV above the lowest that was found at that charge. The level between the two charges' lowest states is at 2.57 eV from the valence band's edge.", "In r²SCAN the level stops moving along the line before it reaches the valence band. An excited state, which an extended curve may follow, or other motions could still take it there, so this doesn't show that holes are captured slowly.", "In r²SCAN the carrier changes its orbital on the defect between the minima. The curves keep to one orbital, so barriers beyond that change are less sure."]}, "run_times": ["HSE06 relaxation and search for lower electronic states in our DFT code, 3 runs (144 atoms): 30 to 84 s each on one H100.", "HSE06 in our DFT code: both charges' relaxations, the points of both curves, and the searches for lower electronic states (144 atoms): 170 s on one H100.", "HSE06 relaxation of the perfect supercell, and band edges in the primitive cell, in our DFT code (144 atoms): 18 s on one H200.", "HSE06 electron–phonon couplings with the band edges in our DFT code (144 atoms): 141 s on one H100.", "DD-r²SCAN in our DFT code: both charges' relaxations, the points of both curves, and the searches for lower electronic states (144 atoms): 205 s on one H100.", "DD-r²SCAN relaxation of the perfect supercell, and band edges in the primitive cell, in our DFT code (144 atoms): 30 s on one H200.", "HISS in our DFT code: both charges' relaxations, the points of both curves, and the searches for lower electronic states (144 atoms): 239 s on one H100.", "HISS relaxation of the perfect supercell, and band edges in the primitive cell, in our DFT code (144 atoms): 29 s on one H100.", "r²SCAN in our DFT code: both charges' relaxations, the points of both curves, and the searches for lower electronic states (144 atoms): 896 s on 32 vCPUs (AMD EPYC 9755).", "r²SCAN relaxation of the perfect supercell, and band edges in the primitive cell, in our DFT code (144 atoms): 14 s on 32 vCPUs (AMD EPYC)."]}